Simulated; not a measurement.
{"formula": "Sr11(CN2)2N6", "space_group": "P4_2/mnm", "property": "spin–orbit splittings at the band edges", "method": {"name": "r²SCAN with spin–orbit coupling", "program": "dft", "known_error": "In our tests on 11 semiconductors with no atom heavier than tellurium, r²SCAN's split-off energies were typically 5% under the measured ones (in Carrier and Wei, arXiv:cond-mat/0403409), while its gaps are usually too narrow, and its spin splittings have had only one test against measurement (Sakano et al., arXiv:1205.3005)."}, "notes": ["The bands, and so the gap, were made self-consistent with spin–orbit coupling, with no atom moved.", "The crystal has an inversion, which with time reversal keeps every level twofold, so no band's spins are split."], "values": {"r²SCAN_gap_without_the_coupling_eV": 0.87, "r²SCAN_gap_with_the_coupling_eV": 0.87, "valence_top_at": "Γ", "conduction_bottom_at": "Γ", "valence_spin_splitting_meV": 0, "valence_spin_splitting_coefficient_α_eV_Å": 0, "conduction_spin_splitting_meV": 0, "conduction_spin_splitting_coefficient_α_eV_Å": 0}, "structure": {"cell": {"a": 15.372, "c": 3.868}, "sites": [["Sr", "2a", 0, 0, 0], ["Sr", "4f", 0.1705, 0.1705, 0], ["Sr", "8i", 0.1185, 0.6118, 0], ["Sr", "8i", 0.2948, 0.4795, 0], ["C", "4g", 0.1813, 0.8187, 0], ["N", "4g", 0.1244, 0.8756, 0], ["N", "4g", 0.2379, 0.7621, 0], ["N", "4g", 0.4087, 0.5913, 0], ["N", "8i", 0.0328, 0.31, 0]], "relaxed_in": "r²SCAN", "starting_structure": "a calculated one from the Materials Project"}, "ground_state": {"method": "r²SCAN", "program": "dft", "energy_above_hull_meV_per_atom": 0, "magnetic_order": "none"}, "notes_on_the_results": {"notes": ["Without the coupling, neither edge is a threefold level that lies clear of the other bands, so no split-off energy is given.", "The remaining notes are on the crystal's structure and ground state.", "At its size, the gap in r²SCAN is typically 20 to 40% too narrow, by our tests, and can be under half the real one."]}, "run_times": {"this_property": ["r²SCAN+SOC single point with band energies (46 atoms, 16 k-points, with a search for the band edges over many further k-points): 53 s on 16 vCPUs (AMD EPYC)."]}}